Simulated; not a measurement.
{"material": "amorphous Al₆₀Ta₄₀ oxide", "nominal_atomic_percent": {"Al": 20.69, "O": 65.52, "Ta": 13.79}, "how_its_cells_were_made": "The learned potential PET-MAD-S 1.6 cooled 6 melts of about 99 atoms (starting temperature 4000 to 4300 K) at 89 to 95 K/ps, with its pressure corrected to DFT's, to 45% of their starting temperature, and then to 300 K in a few ps. VASP, in r²SCAN+rVV10 without spin, then relaxed each glass's atoms and volume at 0 K. Springs kept the hot anions from pairing. So fast a quench leaves more disorder than a real glass has, and the composition may really crystallise or unmix.", "cell": "Number 6 of 6. One cell's values scatter about the glass's.", "atoms_in_the_cell": {"Al": 20, "O": 65, "Ta": 14}, "structure": {"method": "A learned potential's quench, last relaxed in r²SCAN+rVV10 by our DFT code.", "cubic_cell_side_angstrom": 10.665, "positions_angstrom": {"Al": [[10.1, 7.84, 5.25], [9.43, 3.11, 4.62], [1.49, 2.95, 3.91], [1.54, 10.07, 1.39], [9.95, 3.37, 7.6], [8.03, 10.59, 2.11], [4.79, 10.56, 2.39], [4.06, 8.64, 5.06], [3.69, 8.78, 0.26], [5.31, 6.84, 6.96], [7.89, 3.15, 2.19], [1.14, 10.35, 4.56], [6.31, 10.27, 10.37], [0.69, 5.35, 5.67], [6.26, 3.24, 4.31], [2.25, 4.84, 0.26], [7.69, 0.54, 5.22], [3.7, 4.31, 5.42], [1.21, 8.0, 10.06], [10.51, 4.86, 1.88]], "O": [[1.1, 9.27, 2.99], [10.58, 3.58, 3.27], [5.03, 7.67, 0.46], [9.63, 6.43, 2.06], [1.21, 1.41, 4.56], [1.56, 5.39, 7.22], [6.2, 2.9, 2.4], [1.87, 6.22, 9.89], [3.64, 2.55, 5.82], [2.06, 10.24, 7.72], [4.82, 10.01, 6.27], [0.95, 7.7, 8.23], [10.0, 1.44, 10.03], [4.47, 6.26, 8.93], [4.69, 4.11, 3.92], [3.24, 7.47, 3.87], [7.68, 10.13, 3.77], [6.64, 5.86, 7.86], [4.15, 1.03, 7.99], [8.44, 7.65, 8.16], [7.16, 0.34, 9.07], [4.42, 2.07, 0.56], [3.39, 10.09, 1.46], [1.49, 5.71, 1.94], [0.35, 2.0, 7.74], [2.52, 3.01, 2.53], [9.07, 3.9, 1.2], [5.78, 8.32, 8.1], [9.0, 1.57, 5.15], [9.91, 4.82, 8.64], [8.67, 1.55, 1.94], [7.26, 8.74, 10.16], [8.45, 7.7, 4.74], [2.13, 1.32, 9.76], [7.48, 6.24, 10.63], [7.95, 3.73, 3.88], [0.04, 9.4, 5.46], [5.45, 3.18, 8.83], [2.01, 4.4, 4.84], [3.51, 7.98, 6.85], [10.09, 6.54, 6.44], [0.92, 9.78, 10.37], [7.1, 7.59, 2.37], [8.23, 3.03, 7.74], [4.27, 1.29, 3.33], [0.77, 3.81, 0.6], [6.15, 1.48, 5.03], [10.09, 7.41, 10.28], [6.34, 10.62, 1.43], [5.15, 9.42, 3.71], [3.89, 4.79, 1.06], [0.59, 6.74, 4.36], [7.57, 9.94, 6.4], [8.99, 9.31, 1.45], [4.07, 5.56, 6.59], [4.65, 10.05, 9.89], [10.19, 3.99, 5.92], [6.13, 3.89, 5.96], [2.86, 3.88, 9.46], [2.89, 10.09, 4.88], [2.11, 8.07, 1.03], [9.74, 10.07, 8.3], [0.81, 0.98, 1.72], [3.01, 8.39, 9.31], [5.63, 7.52, 5.32]], "Ta": [[4.21, 0.93, 5.21], [2.73, 6.52, 8.1], [3.9, 9.77, 8.03], [7.98, 9.56, 8.16], [10.36, 2.21, 0.93], [6.06, 7.11, 9.7], [6.9, 8.31, 4.03], [8.62, 7.51, 0.96], [0.7, 0.47, 8.75], [1.73, 7.37, 2.9], [10.01, 6.63, 8.34], [6.65, 3.97, 7.7], [3.75, 2.28, 9.48], [4.25, 3.32, 2.08]]}}, "density": {"method": "The volume that VASP's r²SCAN+rVV10 gave after the learned potential's quench.", "known_error": "It was 4% from the measured density (root mean square) in 45 oxide glasses and dense films.", "g_per_cm3": 5.63}, "thermal_conductivity": {"method": "Calculated by the harmonic theory of Allen and Feldman, in r²SCAN+rVV10 without spin, by our plane-wave PAW DFT code. That relaxed the cell's atoms again at its volume, to 0.003 eV/Å, and found its force constants by perturbation theory, at 500 eV and Γ. They were interpolated to 4×4×4 wavevectors, with the long-ranged forces of the Born charges. A mode's diffusivity sums its couplings to the others by the heat flux, and we gave that sum's delta function a Gaussian's standard deviation of 1.4 meV, which is four spacings of the lower half of the modes. The modes have Bose–Einstein statistics, and the structure is frozen at every temperature. Anharmonicity, the long free paths of sound waves, any electrons' heat and a film's interfaces are left out.", "known_error": "It usually reads low, and it failed its check on films. For about 55 bulk oxide glasses at room temperature, it gave a median 0.8 of the measured value, and 0.65 to 1.1 for eight in ten. About a quarter of those were measured as diffusivities, which we multiplied by our own heat capacities. For 19 oxide and nitride films the median was 0.8 too, but that range was 0.5 to 1.6, and it predicted the changes between one laboratory's films no better than assuming none. In–Zn and In–Ga–Zn oxides read 0.45 to 0.75, and no oxide of Hf or Zr could be checked. Other temperatures are nearly unchecked, and the cold values can be much lower still, as Si₃N₄'s was at 100 K.", "at_300_k_w_per_m_k": 0.777, "along_x_y_and_z_at_300_k_w_per_m_k": [0.858, 0.732, 0.741], "by_temperature_w_per_m_k": {"100 K": 0.346, "150 K": 0.501, "200 K": 0.619, "250 K": 0.709, "300 K": 0.777, "400 K": 0.867, "500 K": 0.92, "600 K": 0.954}}, "dielectric_response": {"method": "Perturbation theory in r²SCAN+rVV10 by our DFT code, on a shifted 2×2×2 mesh, with the ions' part from the harmonic modes at Γ. One soft mode can dominate that part in a cell.", "known_error": "These weren't themselves checked against measurements. In 356 oxide cells both constants were a median 2% above those of a method in VASP, whose static constant erred by about 25% against measured oxides. That one was 1.6 to 1.8 times too high for five of nine films with much La or Zr, and only 0.4 to 0.6 of the four highest measured constants, those of Nb₂O₅, SrTa₂O₆, LaLuO₃ and a bismuth borate.", "electronic_dielectric_constant": 3.47, "static_dielectric_constant": 11.4, "mean_born_charges_e": {"Al": 3.0, "O": -2.08, "Ta": 5.35}}, "run_times": ["r²SCAN+rVV10 relaxation, perturbation theory with a field and Allen–Feldman sums in our DFT code (99 atoms): 434 s on 16 vCPUs (AMD EPYC)."]}